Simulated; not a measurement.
{"fragment": "CH2CHC", "formula": "C3H3", "face": "Al₃Ta(110)", "about": "Part of a network of reactions for the thermal atomic layer deposition of Al3Ta on itself. The slab was cut from the crystal at rev-vdW-DF2's lattice (a = 3.846, c = 8.550 Å), and is 8.1 Å thick, with its lowest 57% of atoms held and Al outermost. In rev-vdW-DF2 it had the lowest surface energy of 23 endings of 9 low-index faces that aren't polar, each in its smallest cell, at chemical potentials midway between those of the film's equilibria with its two neighbouring solids. In rev-vdW-DF2's tests of this slab with Cl, CO and an adatom, a finer k-mesh than the energies' moved an energy of adsorption by up to 0.01 eV (0.7%), a wider cell (where the site was the same) by 0.01 eV (0.6%), and more held layers by 0.04 eV (2.3%), where the percentages are of those energies' mean size.", "method": "Plane-wave PAW DFT. rev-vdW-DF2 made the structures and vibrations, from starts that learned potentials proposed, and r²SCAN+rVV10, optB88-vdW and RPBE are single points on those structures. optB88-vdW is close kin to rev-vdW-DF2, so their agreement shows little, and RPBE has no dispersion, so it binds large fragments too weakly. A star marks what is adsorbed. Each fragment is alone in its cell on a clean face, where a film that grows is crowded and rough. Energies are electronic, with no zero-point energy unless they say so. The slab is Al66Ta18, with its lowest 48 atoms held, in a cell of 1.40 nm² by 25 Å, with a dipole correction. Its k-mesh is 2×2 shifted for structures and 3×3 for energies, which are extrapolated from a Gaussian smearing of 0.2 eV. Each energy had a search for lower electronic states. rev-vdW-DF2's also tested for a magnet, and the other methods have spin only where it found one. Free molecules and solids were relaxed in rev-vdW-DF2 too, in cells and meshes of their own, and each method has one cutoff for them and the slab. Atoms count as bonded within 1.22 times the sum of their covalent radii plus 0.1 Å, and hollows of different stacking aren't told apart. Wavenumbers are with the slab held still, so by the reduced mass the stretch of a bond to one of its atoms is too low, by up to about half where that atom is much the lighter.", "search": "The learned potential PET-MAD relaxed 112 starts, which were made by docking it at random sites. It then tried 64 changes to the lowest. Another learned potential relaxed 144 more starts. DFT relaxed 5 of the proposed structures.", "known_errors": ["Against 9 binding energies of H, O and small molecules on Ru, Rh and Ir, derived from measurements, the mean absolute error was 0.33 eV (29% of the mean size) in rev-vdW-DF2, 0.49 (43%) in r²SCAN+rVV10, 0.33 (29%) in optB88-vdW and 0.29 (25%) in RPBE. In rev-vdW-DF2, all of them were too strong. RPBE's error is mostly that of NH₃ and two alkanes, which it binds too weakly or not at all. In rev-vdW-DF2, 7 differences between them of over 0.2 eV (0.61 on average) were 25% off, and 100% had the right sign. So rev-vdW-DF2 missed our pass mark (0.2 eV and 25%, with differences under 50% off and 85% right in sign). Trends between faces are barely tested. No measured case had a halogen, a precursor or a large ligand, or was on Mo or a compound.", "A random 75 early fragments were searched again, about three times as hard and from another seed. In rev-vdW-DF2 that found a state over 0.1 eV lower (3% of a mean formation energy) in 6 of them, by at most 0.8 eV. The larger ones among them had had about 50 to 65 starts on PET-MAD, where later ones have 112."], "first_starts_that_became_something_else_on_PET-MAD": {"cyclo[CCH2CH]*": 5, "CH2CCH*": 1}, "formation_energy_eV": {"reaction": "3 CH4(g) → CH2CHC* + 4.5 H2(g)", "rev-vdW-DF2": 3.52, "r²SCAN+rVV10": 4.0, "optB88-vdW": 3.44, "RPBE": 4.49, "range": "1.05 eV, 27% of their mean size (0.56 eV without RPBE)", "signs": "agree"}, "in_rev-vdW-DF2": {"bonded": "C to 2 Al and 1 Ta; C to 1 Ta; C to 1 Al", "bonds_to_the_slab_Å": {"C1–Al(s)": [1.95, 1.97], "C1–Ta(s)": [2.42], "C2–Ta(s)": [2.73], "C4–Al(s)": [2.05]}, "own_bonds_Å": {"C1–C2": 1.4, "C2–H3": 1.11, "C2–C4": 1.5, "C4–H5": 1.1, "C4–H6": 1.1}, "bader_charge_e": -2.31, "bader_charges_e": {"C1": -1.58, "C2": -0.13, "H3": -0.02, "C4": -0.59, "H5": -0.0, "H6": 0.01}, "work_function_eV": {"clean": 4.01, "with_it": 4.1}, "d_band_centre_of_the_bonded_atoms_when_clean_eV": 0.47, "largest_move_of_a_slab_atom_Å": 0.25, "poses_and_their_eV_above_it_on_the_structures_mesh": [["C to 2 Al and 1 Ta; C to 1 Ta; C to 1 Al", 0.0], ["C to 2 Al and 1 Ta; C to 1 Al", 0.25], ["C to 2 Al and 1 Ta", 0.31]], "structure_Å": "C1 0.00 0.00 0.89; C2 -0.02 -1.27 1.48; H3 -1.00 -1.64 1.83; C4 1.13 -2.12 1.95; H5 2.04 -1.52 2.10; H6 0.88 -2.68 2.86; Ta(s) -0.06 -1.14 -1.24; Al(s) -1.49 1.02 0.11; Al(s) 1.47 1.03 0.12; Al(s) 1.37 -3.23 0.24"}, "run_times": ["a search for a fragment's poses with the learned potential PET-MAD (90 atoms): 1,189 s on 16 vCPUs (Intel Xeon).", "relaxations with a learned potential, and not DFT (90 atoms): 22 s on one shared H100.", "rev-vdW-DF2 relaxation of a slab, 6 runs (84 to 90 atoms): 35 to 230 s each on 16 vCPUs (AMD EPYC, Intel Xeon).", "rev-vdW-DF2 single point on a slab, with a search for lower electronic states, 3 runs (84 to 90 atoms): 18 to 240 s each on 16 vCPUs (AMD EPYC).", "r²SCAN+rVV10 single point on a slab, with a search for lower electronic states, 2 runs (84 to 90 atoms): 126 to 261 s each on 16 vCPUs (AMD EPYC, Intel Xeon).", "optB88-vdW single point on a slab, with a search for lower electronic states, 2 runs (84 to 90 atoms): 29 to 57 s each on 16 vCPUs (AMD EPYC).", "RPBE single point on a slab, with a search for lower electronic states, 2 runs (84 to 90 atoms): 28 to 34 s each on 16 vCPUs (AMD EPYC).", "rev-vdW-DF2 force constants of an adsorbate by finite differences in the DFT code (90 atoms): 514 s on 16 vCPUs (AMD EPYC)."]}